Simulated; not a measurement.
{"formula": "Ba4PtAu2", "space_group": "C2/m", "property": "Bader charges", "method": {"name": "r²SCAN, with Bader's analysis of the density", "program": "our DFT code", "known_error": "In our tests on over 100 crystals, our DFT code's and VASP's mean charges of an element differed by 0.01 e in the median, and by about 0.3 e at most, in perchlorates, where our DFT code's match a calculation with all the electrons."}, "notes": ["Sites are numbered by element in the order of the structure's list, and are given only where an element's atoms differ by 0.05 e or more.", "A Bader charge is not an oxidation state: in a salt it's usually smaller, and in an alloy it also counts how the atoms share the space.", "Our own script averages the atoms' charges, and gives any maximum of the density on a bond between two like atoms of a non-metal or metalloid to those atoms.", "Electrons between the atoms, as in an electride, count as an atom's unless the density has a maximum there.", "The values leave out spin–orbit coupling."], "values": {"mean_charges_e": {"Ba": 1.1, "Pt": -1.69, "Au": -1.36}, "charges_of_unlike_sites_e": {"Ba1": 1.05, "Ba2": 1.16}, "mean_basin_volumes_Å3": {"Ba": 36.6, "Pt": 43.9, "Au": 46.2}}, "structure": {"cell": {"a": 17.134, "b": 4.66, "c": 8.025, "beta": 118.15}, "sites": [["Ba", "4i", 0.1237, 0, 0.4404], ["Ba", "4i", 0.379, 0, 0.0308], ["Pt", "2a", 0, 0, 0], ["Au", "4i", 0.2593, 0, 0.2596]], "relaxed_in": "r²SCAN", "starting_structure": "a calculated one from the Alexandria database"}, "ground_state": {"method": "r²SCAN", "program": "our DFT code", "energy_above_hull_meV_per_atom": 50, "magnetic_order": "none"}, "run_times": {"this_property": ["Our DFT code, r²SCAN single point with Bader charges (7 atoms, 324 k-points): 15 s on 16 vCPUs (AMD EPYC)."]}}